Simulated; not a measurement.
{"formula": "FeNbF6", "space_group": "P-1", "property": "magnetic ground state among collinear orders", "method": {"name": "r²SCAN+U (U = 2.5 eV on Fe)", "program": "dft", "known_error": "On oxides and halides with a U in our tests, it told rightly whether a magnet has a net moment or is an antiferromagnet in 158 of 184, missed measured ordered moments by 0.3 μB on average, and gave an order to 10 of 11 that really have none. Its competing phases and elements may have used one too. Put on one zero, their energies agreed within 0.13 meV per atom in nine of ten, but about one magnetic run in fifty ended in another state."}, "notes": ["The moments are spins alone, and a site's is that within a sphere whose radius is about 0.4 of its atom's shortest bond. That holds only a third to three quarters of a 4d or 5d ion's spin.", "With a U, an order of the d orbitals can distort a crystal far more than it really does."], "caution": "Some of these results are doubtful; see the notes after them.", "values": {"magnetic_order": "ferrimagnetic", "kind_of_order_is_decided_in_this_method": true, "net_moment_μB_per_formula_unit": 3.0, "magnetisation_T": 0.31, "site_moments_μB": {"Fe": 3.46, "Nb": -0.48}, "list_of_orders": [{"order": "parallel spins on Fe with Nb opposed", "energy_meV_per_magnetic_atom": 0}, {"order": "spins opposed in half of the Fe–Fe pairs at 5.17 Å, half at 5.21 Å and none at 5.57 Å", "energy_meV_per_magnetic_atom": 3.2}, {"order": "spins opposed in all of the Fe–Fe pairs at 5.17 Å, all at 5.21 Å and none at 5.57 Å", "energy_meV_per_magnetic_atom": 6.8}, {"order": "spins opposed in none of the Fe–Fe pairs at 5.17 Å, all at 5.21 Å and all at 5.57 Å", "energy_meV_per_magnetic_atom": 8.4}]}, "structure": {"cell": {"a": 5.168, "b": 5.205, "c": 5.568, "alpha": 63.75, "beta": 65, "gamma": 62}, "sites": [["Fe", "1a", 0, 0, 0], ["Nb", "1h", 0.5, 0.5, 0.5], ["F", "2i", 0.1435, 0.3745, 0.7379], ["F", "2i", 0.2533, 0.8702, 0.2515], ["F", "2i", 0.3665, 0.7384, 0.7497]], "relaxed_in": "r²SCAN+U (U = 2.5 eV on Fe)", "starting_structure": "a calculated one from the Materials Project"}, "ground_state": {"method": "r²SCAN+U", "program": "dft", "energy_above_hull_meV_per_atom": 2}, "notes_on_the_results": {"notes": ["By their coarse meshes of k-points, the list's energies can be several meV off.", "The crystal's relaxation began in space group R-3 with 8 atoms in the primitive cell, and didn't keep that symmetry.", "The pairs that F bridges at over 140° are Fe–F–Nb at 3.82 to 3.90 Å (143 to 147°), all opposed.", "This is the lowest state found from 23 collinear starts. The list's distances and energies, per Fe, are from rougher runs with fewer k-points, on the structure relaxed from parallel spins. With the two compared states relaxed and with the full k-points, the best other state of short period whose large spins aren't parallel lies 5.0 meV per Fe higher. An order that turns over less often, as with two layers up and two down, lies closer to parallel spins, at +2.6 meV per Fe with the full k-points, but isn't counted as the best other state. The list leaves out further states, from +19.6 up.", "By our own fit to the orders' energies, the couplings compete. So a non-collinear order, which this search leaves out, may be lower.", "The electrons with a U may settle in several states, and this is the lowest that a search found in this cell. The orbitals with a U have less symmetry than the starting structure, and the atoms were free to follow. A run that starts from free atoms' orbitals, with high parallel spins, ends instead in a metal. Before DFT's relaxation, which may have begun from a structure that a learned potential had relaxed, that lies 88 meV per atom above the lowest state that a search of the orbitals finds.", "The crystal has moments on Nb, which has no U, and in our tests on such compounds the gap in r²SCAN+U was typically a third of HSE06's."]}}